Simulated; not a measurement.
{"formula": "Sr5Au2O8", "space_group": "I4/mmm", "property": "phonon spectrum", "method": {"name": "harmonic phonons by finite displacements in r²SCAN", "program": "The DFT code for the forces and phonopy 4.13 for the interpolation, with our own scripts for the force constants and sums", "known_error": "In our tests of r²SCAN on insulators without moments, the highest optical frequency at Γ, without any longitudinal shift, was typically 1.3% from the measured one (91 crystals) and the entropy at 298 K 1.2% (62), with nine in ten within about 6 and 4%, but one soft polar mode was 30% too low."}, "notes": ["The force constants are from frozen waves at 4 distinct wavevectors, on a superlattice that is at least 13 Å across.", "The LO–TO splitting is from Born charges and ε∞ found by perturbation theory with r²SCAN.", "The optical frequencies at Γ are without the shift of the longitudinal modes.", "The sums over the modes are given whether or not the crystal survives to each temperature, and leave out anharmonicity and thermal expansion.", "An instability between the calculated wavevectors could be missed, as could a weak one to a uniform strain.", "The Debye temperature is that of a Debye spectrum with the same mean frequency, and can lie far from the usual one, which rests on the sound waves.", "The dispersion's lines are in the reciprocal axes of the conventional cell, and run from Γ up to the wave that doubles the primitive cell. A point with * is interpolated, which is least sure for the lowest branches, and can make a real mode imaginary. At ζ = 0 the longitudinal modes have their shift for that direction.", "Wavevectors q are in the reciprocal axes of the conventional cell. After ≡ comes the shortest equivalent one.", "The values leave out spin–orbit coupling.", "The remaining notes are on the crystal's structure and ground state.", "In our tests on compounds of Rh, Ir, Pd, Pt or Au with oxygen or a halogen, the gap in r²SCAN was typically 30 to 50% narrower than HSE06's, which may itself be too wide."], "values": {"has_imaginary_modes": false, "highest_frequency_cm-1": 629, "optical_frequencies_at_gamma_cm-1": [78, 81, 94, 98, 99, 99, 106, 117, 117, 118, 152, 153, 155, 155, 175, 175, 183, 183, 231, 234, 234, 257, 286, 286, 329, 329, 334, 340, 340, 353, 353, 355, 364, 444, 517, 523, 523, 532, 532, 547, 550, 596], "highest_longitudinal_frequency_at_gamma_cm-1": 619, "frequencies_at_zone_boundary_cm-1": {"q = (1/2, 1/2, 0)": [38, 48, 61, 62, 86, 87, 88, 103, 106, 110, 123, 125, 133, 138, 158, 159, 164, 178, 180, 183, 195, 200, 234, 244, 252, 276, 289, 313, 325, 327, 342, 358, 359, 361, 388, 411, 427, 482, 496, 532, 534, 560, 560, 583, 629], "q = (0, 0, 1) ≡ (1, 0, 0)": [63, 63, 79, 81, 91, 91, 102, 102, 109, 116, 118, 121, 121, 130, 130, 166, 166, 181, 186, 190, 192, 207, 207, 219, 274, 291, 292, 306, 306, 311, 352, 355, 355, 364, 392, 392, 425, 510, 527, 527, 544, 544, 571, 572, 579], "q = (1/2, 0, 1/2)": [65, 73, 76, 79, 84, 86, 100, 103, 120, 120, 131, 138, 140, 147, 148, 157, 161, 164, 166, 169, 187, 240, 249, 259, 259, 298, 301, 314, 317, 333, 338, 343, 344, 383, 384, 393, 395, 513, 520, 528, 535, 555, 559, 573, 592]}, "dispersion_cm-1": {"(ζ, 0, 0)": {"ζ = 0": [0, 0, 0, 78, 81, 94, 98, 99, 106, 107, 117, 117, 118, 152, 153, 155, 164, 175, 175, 183, 216, 231, 234, 234, 257, 286, 287, 329, 329, 334, 340, 352, 353, 355, 364, 378, 444, 517, 523, 523, 532, 547, 550, 596, 619], "ζ = 1/2*": [38, 62, 74, 80, 83, 85, 98, 102, 104, 108, 110, 114, 133, 135, 148, 151, 166, 177, 181, 191, 204, 220, 220, 237, 250, 278, 289, 324, 329, 331, 340, 343, 351, 360, 391, 400, 424, 502, 518, 525, 535, 545, 566, 584, 614], "ζ = 1": [63, 63, 79, 81, 91, 91, 102, 102, 109, 116, 118, 121, 121, 130, 130, 166, 166, 181, 186, 190, 192, 207, 207, 219, 274, 291, 292, 306, 306, 311, 352, 355, 355, 364, 392, 392, 425, 510, 527, 527, 544, 544, 571, 572, 579]}, "(ζ, ζ, 0)": {"ζ = 0": [0, 0, 0, 78, 81, 94, 98, 99, 106, 107, 117, 117, 118, 152, 153, 155, 164, 175, 175, 183, 216, 231, 234, 234, 257, 286, 287, 329, 329, 334, 340, 352, 353, 355, 364, 378, 444, 517, 523, 523, 532, 547, 550, 596, 619], "ζ = 1/4*": [23, 28, 71, 75, 77, 90, 92, 99, 105, 109, 113, 121, 130, 140, 144, 161, 168, 178, 181, 183, 204, 218, 234, 241, 262, 269, 288, 325, 328, 334, 338, 349, 354, 362, 378, 392, 438, 500, 506, 528, 534, 555, 556, 589, 625], "ζ = 1/2": [38, 48, 61, 62, 86, 87, 88, 103, 106, 110, 123, 125, 133, 138, 158, 159, 164, 178, 180, 183, 195, 200, 234, 244, 252, 276, 289, 313, 325, 327, 342, 358, 359, 361, 388, 411, 427, 482, 496, 532, 534, 560, 560, 583, 629]}, "(0, 0, ζ)": {"ζ = 0": [0, 0, 0, 78, 81, 94, 99, 99, 102, 106, 117, 117, 139, 152, 153, 155, 155, 175, 175, 183, 183, 231, 234, 234, 257, 286, 329, 329, 334, 340, 340, 353, 353, 355, 364, 417, 444, 517, 523, 523, 532, 532, 547, 551, 596], "ζ = 1/2*": [47, 47, 81, 91, 97, 100, 102, 102, 108, 121, 121, 134, 134, 143, 151, 151, 167, 171, 172, 172, 178, 216, 259, 259, 284, 300, 303, 303, 319, 327, 344, 345, 345, 364, 364, 400, 426, 517, 532, 532, 536, 536, 558, 564, 584], "ζ = 1": [63, 63, 79, 81, 91, 91, 102, 102, 109, 116, 118, 121, 121, 130, 130, 166, 166, 181, 186, 190, 192, 207, 207, 219, 274, 291, 292, 306, 306, 311, 352, 355, 355, 364, 392, 392, 425, 510, 527, 527, 544, 544, 571, 572, 579]}}, "density_of_states": {"bin_width_cm-1": 40, "percent_of_modes": [1, 7, 15, 13, 10, 5, 5, 7, 11, 5, 3, 0, 4, 8, 5, 1]}, "mean_frequency_cm-1": 268, "mean_frequency_by_element_cm-1": {"Sr": 137, "Au": 149, "O": 380}, "debye_temperature_of_the_mean_frequency_K": 515, "widest_gap_cm-1": 38, "branch_groups": [{"branches": 37, "range_cm-1": [0, 444], "kinetic_energy_percent": {"O": 45, "Sr": 40, "Au": 15}}, {"branches": 8, "range_cm-1": [482, 629], "kinetic_energy_percent": {"O": 94}}], "zero_point_energy_meV_per_atom": 49.9, "vibrational_free_energy_meV_per_atom": {"50 K": 50, "100 K": 47, "200 K": 33, "298 K": 11, "600 K": -98, "1000 K": -299}, "vibrational_entropy_J_per_K_mol_atoms": {"50 K": 2.5, "100 K": 8.0, "200 K": 18.1, "298 K": 26.0, "600 K": 41.9, "1000 K": 54.2}, "isochoric_heat_capacity_J_per_K_mol_atoms": {"50 K": 5.0, "100 K": 11.1, "200 K": 18.0, "298 K": 21.1, "600 K": 23.8, "1000 K": 24.5}, "isochoric_specific_heat_at_298_K_J_per_g_K": 0.33, "mean_on_site_force_constant_N_per_m": {"Sr": 114, "Au": 442, "O": 153}, "rms_displacement_along_one_axis_at_298_K_Å": {"Sr": 0.09, "Au": 0.07, "O": 0.091}, "rms_displacement_along_one_axis_at_0_K_Å": {"Sr": 0.041, "Au": 0.029, "O": 0.058}, "rms_displacement_by_axis_at_298_K_Å": {"Sr": {"c": 0.09, "perpendicular to c": 0.09}, "Au": {"c": 0.073, "perpendicular to c": 0.069}, "O": {"c": 0.095, "perpendicular to c": 0.089}}}, "structure": {"cell": {"a": 8.315, "c": 6.526}, "sites": [["Sr", "2a", 0, 0, 0], ["Sr", "8h", 0.2774, 0.2774, 0], ["Au", "4d", 0, 0.5, 0.25], ["O", "16n", 0, 0.2565, 0.2385]], "relaxed_in": "r²SCAN", "starting_structure": "a calculated one from the Materials Project"}, "ground_state": {"method": "r²SCAN", "program": "dft", "energy_above_hull_meV_per_atom": 0, "magnetic_order": "none"}, "notes_on_the_results": {"notes": ["The zone's boundary is listed only where a wave doubles the cell. The softest mode there has 52% of its kinetic energy on Au, 33% on Sr and 15% on O, and moves the atoms mostly perpendicular to c."]}, "run_times": {"this_property": ["r²SCAN single point, 37 runs: from 11 s (15 atoms, 128 k-points) to 41 s (30 atoms, 64 k-points) on 16 vCPUs (AMD EPYC), summing to 14 min.", "r²SCAN DFPT permittivity and Born charges with their ground state (15 atoms, 4×4×4 k-mesh, further k-points of its own for the field's response): 30 s on 16 vCPUs (AMD EPYC).", "phonopy, phonon spectrum and thermal properties from given force constants (15 atoms): 6 s on 4 vCPUs (AMD EPYC).", "phonopy, phonon density of states from given force constants (15 atoms): 3 s on 4 vCPUs (AMD EPYC).", "phonopy, phonon dispersion from given force constants (15 atoms): 2 s on 4 vCPUs (AMD EPYC).", "Together these used 4.0 vCPU-hours."]}}